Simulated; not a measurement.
{"formula": "NaCuNpSe3", "space_group": "Cmcm", "property": "orbital make-up of the electronic states", "method": {"name": "r²SCAN, with Löwdin's projections of the states", "program": "our DFT code", "known_error": "In our tests on 61 crystals, our DFT code and VASP agreed within 0.05 eV on a centre and 1 point on a share nine times in ten, but another choice of orbitals often changes a share by 10 to 60% of itself, and typically moves a centre by 0.1 eV, or by 0.3 for an early metal's d and 0.7 for a metal's p."}, "notes": ["Our DFT code projects the states on free atoms' orbitals, made orthogonal by Löwdin's method, and our own script averages over energy, so counts and shares are approximate.", "A shell's centre is the mean energy of the middle 80% of its filled states, over all its element's atoms, and its marks are the means around their 10% and 90% points. Its count includes its share of the bonds, so a formally empty shell has one too.", "Energies are from the valence-band top, and states are counted down to −12 eV, or −17 for Np 6d and Se 4p. A shell may have gaps between its marks, so its centre is a mean and needn't be a level. Weight in a distant band can pull a mark far out, and the centre too.", "In reality the 5f states of Np are much changed by spin–orbit coupling and by correlation, which are left out, so their figures are only a rough guide.", "The shares of the highest filled and the lowest empty state are means over any states that are degenerate with them. Those within 0.3 eV can differ, since a flatter band nearby can outweigh that state.", "The rest of the states lies in shells that aren't named, such as most elements' outer s, or in no orbital, as between the atoms. Most metals' empty p shells aren't projected on, so their neighbours' counts and shares take in part of that weight.", "The d shell of Np is wide enough to take in part of the neighbours' states, so its weight in the filled states can be too high.", "These states are calculated without spin–orbit coupling, which would split Se 4p.", "The remaining notes are on the crystal's structure and ground state.", "A partly filled 5f shell has several states in r²SCAN, and a calculation can end in one that is up to 0.1 eV per atom above the lowest, with another gap and another ranking of the magnetic orders.", "The ground state's moments on neptunium are the spins alone, without the orbital moments that spin–orbit coupling brings. The real moments on neptunium, and their order, may be quite different, or they may vanish.", "r²SCAN puts the filled 5f levels of neptunium too high and the empty ones too low, so the real gap may be much wider than r²SCAN's.", "With spin–orbit coupling a gap in r²SCAN is usually too narrow, so it needn't be nearer the real one than the gap without.", "r²SCAN can choose the wrong magnetic order, or give one to a crystal that really has none."], "caution": "The crystal's structure or ground state is in some doubt; see the notes after the results.", "structure": {"cell": {"a": 4.065, "b": 13.426, "c": 10.684}, "sites": [["Na", "4c", 0, 0.2467, 0.25], ["Cu", "4c", 0, 0.5266, 0.25], ["Np", "4a", 0, 0, 0], ["Se", "4c", 0, 0.9211, 0.25], ["Se", "8f", 0, 0.3646, 0.5709]], "relaxed_in": "r²SCAN", "starting_structure": "a calculated one from the Alexandria database"}, "values": {"filled_shells": {"Cu 3d": {"electrons_per_atom": 9.7, "centre_eV": -1.88, "lower_mark_eV": -3.2, "upper_mark_eV": -0.5}, "Np 6d": {"electrons_per_atom": 2.4, "centre_eV": null, "lower_mark_eV": null, "upper_mark_eV": -0.9}, "Np 5f": {"electrons_per_atom": 4.0, "centre_eV": -0.8, "lower_mark_eV": -1.9, "upper_mark_eV": -0.3}, "Se 4p": {"electrons_per_atom": 4.6, "centre_eV": -2.37, "lower_mark_eV": -4.0, "upper_mark_eV": -0.5}}, "shares_within_0.3_eV_of_the_valence_band_top_percent": {"Se 4p": 42, "Np 5f": 27, "Cu 3d": 25, "Np 6d": 3, "the rest": 3}, "shares_within_0.3_eV_of_the_conduction_band_bottom_percent": {"Np 5f": 81, "Se 4p": 11, "Np 6d": 3, "Cu 3d": 2, "the rest": 2}, "shares_of_the_highest_filled_state_percent": {"Se 4p": 42, "Np 5f": 39, "Cu 3d": 15, "the rest": 4}, "shares_of_the_lowest_empty_state_percent": {"Np 5f": 88, "Se 4p": 7, "Np 6d": 3, "the rest": 2}}, "ground_state": {"method": "r²SCAN", "program": "our DFT code", "energy_above_hull_meV_per_atom": 0, "magnetic_order": "antiferromagnetic"}, "notes_on_the_results": {"notes": ["Part of Np 6d lies far down, among the s bands, which pull its lower mark down to −12.4 eV, and can pull its centre too, which comes out at −3.83 eV, so neither is given as a value.", "The remaining notes are on the crystal's structure and ground state.", "The ground state's band edges weren't searched for again with spin–orbit coupling, so its gap with that may be too wide."]}, "run_times": {"this_property": ["Our DFT code, r²SCAN single point with density of states (24 atoms, 63 k-points, 420-point k-mesh for the density of states, spin-polarised): 4.4 min on 16 vCPUs (Intel Xeon)."]}}